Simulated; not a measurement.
{"material": "amorphous SiO₂/largely crystalline HfO₂ with an oxide layer of 75% Ac and 25% Gd", "family": "dipole layers between amorphous silica and largely crystalline hafnia", "design": {"dopant": "Gd", "codopant": "Ac", "share": 75}, "added_cations_1e14_per_cm2": {"Ac": 5.44, "Gd": 1.81}, "method": "Learned potentials made this structure. NEP89 quenched the two films, and PET-MAD relaxed them, and then, with every mass set to 25 u, melted the middle of the stack at 5000 K, held it at 3200 K for 4.5 ps, cooled it to 1400 K in 9 ps and then to 100 K, and relaxed it. r²SCAN in VASP at 420 eV (PAW, Γ point, dipole correction) then relaxed it for up to 12 steps, towards 0.12 eV/Å. Atoms tagged 0 stayed where the potentials put them, and those tagged 2 moved as one body. A threshold shift is the vacuum step of a blank, which is the same stack with a layer of HfO₂, less this stack's. The learned potential is poor for open 4f shells, so it melted Y in place of Gd, and only the DFT relaxation tells the two apart. There Gd is trivalent, with its 4f electrons held in the core, so their levels are left out of the gap. Our DFT code has no PAW file of Eu, Gd or Yb with 4f in the core, so VASP calculated these cells. The undoped ones are our DFT code's.", "check_against_measurements": "This method missed its check: for six elements, differences between mean shifts were 0.32 V off, where 0.25 was allowed and predicting no change gives 0.44. That supports a large change's direction, and not its size. The other quantities are unchecked. No measured shift was compared for Ac. Measured with Gd alone, in other stacks: about −0.35 V from a cap of unknown dose, though +0.11 V without the gate's silicon overlayer (Caraveo-Frescas et al., Applied Physics Letters, 2012).", "limits": "There is no silicon channel, gate metal or fixed charge, and the layer was put at the interface by hand. The potentials have no explicit long-range electrostatics. PET-MAD's energies favour large dipoles more than r²SCAN's do, so it probably exaggerates differences between layers. The slab's free faces can set its gap. The melt's height is fixed by an assumed volume for each oxide, which the added thickness mostly repeats.", "note": "This is one small glass. Its step scatters from glass to glass by 0.6 to 1.2 V, depending on the layer, so only the mean of many is a prediction. A state's shares are of its weight inside VASP's PAW spheres, and another division would give other shares.", "zero_of_the_shifts": "The blank only adds HfO₂ to HfO₂, which should shift nothing, yet its vacuum step lies 0.26 ± 0.05 V from that of the stack with no layer, for an unknown cause. So the zero of these shifts is unsure by about that much, and those from the blank were mostly more negative than the measured ones.", "threshold_shift_of_all_cells_V": {"mean": -0.62, "standard_error": 0.065, "cells": 128, "mean_from_the_stack_with_no_layer": -0.355}, "r2SCAN": {"vacuum_step_hafnia_less_silica_eV": -0.546, "slab_gap_eV": 4.212, "highest_filled_state_shares": {"O": 0.91, "Si": 0.0, "Hf": 0.04, "Gd": 0.01, "Ac": 0.04}, "lowest_empty_state_shares": {"O": 0.18, "Si": 0.0, "Hf": 0.82, "Gd": 0.0, "Ac": 0.0}, "threshold_shift_V": -0.979, "largest_force_left_eV_per_angstrom": 0.156, "dopants": {"Ac": {"effective_coordination_number": 5.51, "oxygen_bond_angstrom": 2.561, "share_of_its_oxygens_on_Si": 0.5, "share_of_its_oxygens_on_Hf": 0.54}, "Gd": {"effective_coordination_number": 5.34, "oxygen_bond_angstrom": 2.286, "share_of_its_oxygens_on_Si": 0.45, "share_of_its_oxygens_on_Hf": 0.55}}, "Si_O_Si_bridges": 42, "oxygens_on_one_Si": 12, "O_O_bonds": 0}, "structure_from_the_learned_potentials": {"cell_angstrom": [10.5, 10.5, 30.0], "elements": "O Si Si O O O Si O O O O Si O Si Si O Si Si O O O Si Si O O O O O O O O O Si O O O Si Si O O O Si O O O O Si O Si O Si O O O O Si O O Si Si O O Si Si O O Si O Si O O O Hf O O Hf O O Hf O O O Hf Hf Hf O O Hf O O Hf O O Hf O O O Hf O O O O O O Hf Hf O O O O O O O O O O O Hf Hf O O O O O O Hf Hf O O Hf O O Hf Hf Hf O O O O Hf O Hf Hf Hf O O Gd O O Ac O O Ac O Ac O Ac O Ac O O O Ac Gd", "tags": "11011110011110101111101110110111100101000000001100000110011111001001000012212211222112212211122211111112211121121222122111212212221122222111122111111111111111111111", "positions_angstrom": [[0.735, 0.759, 9.978], [2.083, 8.479, 9.509], [0.545, 3.571, 8.998], [1.654, 2.926, 9.959], [10.409, 4.568, 10.102], [4.74, 1.246, 13.324], [4.127, 0.677, 11.959], [4.433, 6.752, 5.412], [5.133, 9.379, 5.907], [9.553, 8.687, 13.606], [4.816, 5.485, 9.664], [9.441, 5.464, 10.97], [8.348, 0.84, 13.442], [8.955, 9.348, 7.048], [6.365, 8.48, 11.505], [5.259, 4.156, 5.467], [8.92, 7.371, 12.926], [5.379, 7.725, 15.178], [8.985, 10.278, 10.938], [7.5, 1.976, 11.33], [8.585, 4.455, 11.922], [8.358, 6.497, 8.302], [3.016, 8.93, 13.57], [6.206, 3.88, 12.852], [2.894, 1.704, 11.706], [4.256, 7.725, 7.849], [8.78, 6.457, 9.855], [10.064, 6.467, 12.127], [6.817, 6.023, 8.225], [3.438, 9.714, 12.22], [8.582, 6.559, 14.307], [6.751, 8.592, 15.173], [4.936, 10.0, 9.451], [9.848, 2.943, 8.024], [9.446, 10.3, 8.262], [4.702, 7.49, 16.669], [4.066, 5.213, 5.846], [1.393, 1.764, 11.076], [5.896, 3.523, 7.878], [5.955, 1.586, 5.952], [10.474, 4.151, 5.735], [6.244, 3.152, 6.332], [1.408, 8.662, 8.085], [2.59, 8.597, 5.844], [10.284, 9.016, 6.122], [8.441, 7.936, 7.622], [7.243, 3.547, 11.676], [6.034, 8.863, 9.925], [6.064, 0.06, 6.566], [7.864, 3.404, 6.145], [1.165, 8.214, 6.552], [2.559, 4.74, 5.398], [1.379, 4.453, 7.901], [6.677, 9.958, 12.176], [0.529, 1.75, 12.424], [1.242, 4.994, 6.349], [0.971, 6.608, 6.381], [2.658, 6.91, 9.625], [7.902, 0.534, 11.932], [10.15, 10.093, 9.798], [4.96, 0.675, 10.577], [6.832, 4.129, 10.213], [9.262, 3.897, 6.81], [3.867, 6.323, 8.638], [3.364, 9.488, 9.554], [5.434, 0.229, 8.066], [4.122, 8.143, 6.251], [0.664, 8.824, 10.323], [6.134, 4.733, 8.939], [9.126, 5.378, 7.452], [7.634, 10.082, 6.409], [3.843, 5.244, 7.444], [0.58, 4.788, 17.565], [5.659, 7.685, 22.786], [5.658, 10.408, 22.592], [2.044, 0.228, 20.229], [9.159, 7.684, 22.784], [7.411, 5.198, 24.547], [9.266, 5.544, 20.421], [7.958, 1.186, 20.811], [9.161, 10.408, 22.592], [0.408, 2.758, 24.597], [9.159, 3.905, 24.174], [9.442, 2.462, 19.988], [3.873, 5.68, 17.657], [3.908, 5.199, 24.547], [9.157, 2.434, 22.784], [2.115, 7.646, 20.328], [3.908, 8.007, 24.599], [7.408, 2.757, 24.602], [9.117, 10.026, 20.408], [9.044, 10.154, 15.964], [5.798, 10.06, 17.684], [9.16, 9.154, 24.176], [0.409, 8.007, 24.598], [0.41, 10.449, 24.549], [10.166, 4.781, 15.817], [2.444, 3.944, 20.681], [0.492, 6.57, 21.012], [2.506, 7.265, 18.452], [4.329, 1.666, 16.113], [7.464, 6.352, 20.945], [0.405, 7.784, 15.987], [0.408, 5.199, 24.547], [2.159, 3.904, 24.173], [8.981, 8.147, 15.712], [3.683, 6.195, 20.952], [9.38, 0.702, 18.728], [7.409, 10.447, 24.549], [2.003, 9.941, 14.372], [4.311, 8.884, 14.615], [9.16, 5.158, 22.589], [4.734, 3.945, 19.819], [2.16, 10.407, 22.592], [5.659, 5.159, 22.591], [5.659, 2.434, 22.786], [5.236, 4.46, 16.978], [5.659, 3.905, 24.174], [7.408, 6.57, 23.073], [2.293, 5.472, 16.37], [10.217, 3.012, 18.076], [8.147, 3.952, 19.944], [2.159, 2.433, 22.784], [7.797, 2.347, 16.231], [3.909, 2.758, 24.6], [3.908, 1.318, 23.075], [5.616, 5.504, 20.504], [7.409, 8.006, 24.601], [2.158, 5.158, 22.59], [2.159, 9.154, 24.174], [7.801, 7.197, 17.066], [3.284, 9.22, 20.447], [0.408, 6.569, 23.073], [5.66, 9.155, 24.176], [0.407, 1.318, 23.074], [2.158, 7.685, 22.782], [3.909, 10.448, 24.55], [9.906, 5.912, 18.581], [3.112, 2.004, 20.544], [9.481, 1.501, 16.845], [2.486, 4.491, 13.639], [7.408, 1.319, 23.075], [3.908, 6.57, 23.073], [6.522, 8.278, 18.2], [7.718, 7.631, 11.887], [5.152, 7.648, 12.068], [1.089, 5.954, 14.54], [2.401, 4.476, 18.753], [0.41, 3.866, 20.587], [4.332, 5.527, 12.512], [0.292, 1.153, 20.955], [7.82, 8.821, 19.582], [2.711, 2.304, 14.515], [0.503, 1.576, 15.554], [7.353, 4.807, 15.734], [2.495, 7.416, 13.455], [4.745, 1.782, 18.388], [5.514, 6.261, 14.528], [2.436, 9.039, 16.829], [5.417, 6.726, 18.949], [2.534, 0.43, 18.306], [0.613, 9.174, 20.078], [6.321, 0.541, 15.086], [10.38, 0.231, 13.903]]}, "structure_after_r2SCAN": {"cell_angstrom": [10.5, 10.5, 30.0], "elements": "O Si Si O O O Si O O O O Si O Si Si O Si Si O O O Si Si O O O O O O O O O Si O O O Si Si O O O Si O O O O Si O Si O Si O O O O Si O O Si Si O O Si Si O O Si O Si O O O Hf O O Hf O O Hf O O O Hf Hf Hf O O Hf O O Hf O O Hf O O O Hf O O O O O O Hf Hf O O O O O O O O O O O Hf Hf O O O O O O Hf Hf O O Hf O O Hf Hf Hf O O O O Hf O Hf Hf Hf O O Gd O O Ac O O Ac O Ac O Ac O Ac O O O Ac Gd", "tags": "11011110011110101111101110110111100101000000001100000110011111001001000012212211222112212211122211111112211121121222122111212212221122222111122111111111111111111111", "positions_angstrom": [[0.766, 0.763, 9.937], [2.095, 8.493, 9.509], [0.545, 3.571, 8.998], [1.676, 2.922, 9.921], [10.458, 4.604, 10.082], [4.776, 1.246, 13.296], [4.147, 0.686, 11.946], [4.433, 6.752, 5.412], [5.133, 9.379, 5.907], [9.557, 8.734, 13.564], [4.811, 5.479, 9.654], [9.489, 5.494, 10.955], [8.368, 0.924, 13.409], [8.955, 9.348, 7.048], [6.399, 8.505, 11.511], [5.259, 4.156, 5.467], [8.957, 7.397, 12.906], [5.436, 7.739, 15.152], [9.013, 10.313, 10.927], [7.538, 2.01, 11.259], [8.651, 4.458, 11.878], [8.358, 6.497, 8.302], [3.072, 8.942, 13.532], [6.32, 3.898, 12.9], [2.903, 1.693, 11.675], [4.256, 7.725, 7.849], [8.812, 6.473, 9.838], [10.108, 6.507, 12.095], [6.817, 6.023, 8.225], [3.476, 9.71, 12.164], [8.685, 6.565, 14.289], [6.826, 8.572, 15.072], [4.95, 10.007, 9.458], [9.848, 2.943, 8.024], [9.446, 10.3, 8.262], [4.769, 7.528, 16.656], [4.066, 5.213, 5.846], [1.41, 1.773, 11.048], [5.896, 3.523, 7.878], [5.955, 1.586, 5.952], [10.474, 4.151, 5.735], [6.244, 3.152, 6.332], [1.408, 8.662, 8.085], [2.59, 8.597, 5.844], [10.284, 9.016, 6.122], [8.441, 7.936, 7.622], [7.294, 3.566, 11.675], [6.049, 8.869, 9.921], [6.064, 0.06, 6.566], [7.864, 3.404, 6.145], [1.165, 8.214, 6.552], [2.559, 4.74, 5.398], [1.379, 4.453, 7.901], [6.721, 9.988, 12.149], [0.522, 1.793, 12.371], [1.242, 4.994, 6.349], [0.971, 6.608, 6.381], [2.661, 6.919, 9.613], [7.925, 0.581, 11.908], [10.168, 10.106, 9.794], [4.978, 0.699, 10.556], [6.828, 4.17, 10.23], [9.262, 3.897, 6.81], [3.867, 6.323, 8.638], [3.377, 9.501, 9.512], [5.434, 0.229, 8.066], [4.122, 8.143, 6.251], [0.682, 8.841, 10.326], [6.134, 4.733, 8.939], [9.126, 5.378, 7.452], [7.634, 10.082, 6.409], [3.843, 5.244, 7.444], [0.697, 4.791, 17.549], [5.873, 7.702, 22.764], [5.872, 10.426, 22.57], [2.197, 0.235, 20.183], [9.372, 7.702, 22.762], [7.624, 5.216, 24.525], [9.467, 5.548, 20.419], [8.17, 1.209, 20.838], [9.375, 10.425, 22.57], [0.622, 2.775, 24.575], [9.372, 3.923, 24.152], [9.639, 2.481, 19.986], [3.946, 5.742, 17.608], [4.122, 5.217, 24.525], [9.37, 2.452, 22.762], [2.302, 7.679, 20.341], [4.122, 8.025, 24.577], [7.622, 2.774, 24.58], [9.298, 10.049, 20.391], [9.079, 10.202, 15.947], [5.967, 10.085, 17.625], [9.374, 9.172, 24.154], [0.623, 8.024, 24.576], [0.623, 10.467, 24.527], [10.215, 4.785, 15.853], [2.644, 3.923, 20.638], [0.69, 6.582, 21.013], [2.646, 7.256, 18.476], [4.415, 1.681, 16.072], [7.657, 6.366, 20.938], [0.428, 7.847, 15.94], [0.621, 5.217, 24.525], [2.373, 3.922, 24.151], [9.009, 8.208, 15.672], [3.926, 6.359, 20.972], [9.542, 0.708, 18.733], [7.622, 10.465, 24.527], [2.063, 9.969, 14.318], [4.351, 8.886, 14.596], [9.374, 5.176, 22.567], [4.793, 3.995, 20.003], [2.373, 10.425, 22.57], [5.873, 5.176, 22.569], [5.873, 2.451, 22.764], [5.305, 4.441, 17.083], [5.873, 3.923, 24.152], [7.622, 6.587, 23.051], [2.356, 5.522, 16.35], [10.348, 3.015, 18.067], [8.351, 3.962, 19.967], [2.373, 2.451, 22.762], [7.865, 2.361, 16.281], [4.123, 2.775, 24.578], [4.122, 1.336, 23.053], [5.78, 5.572, 20.495], [7.623, 8.024, 24.579], [2.372, 5.176, 22.568], [2.373, 9.172, 24.152], [7.89, 7.313, 17.079], [3.456, 9.257, 20.4], [0.622, 6.586, 23.051], [5.873, 9.173, 24.154], [0.621, 1.336, 23.052], [2.372, 7.703, 22.76], [4.122, 10.466, 24.528], [10.075, 5.935, 18.591], [3.257, 1.994, 20.493], [9.553, 1.522, 16.86], [2.494, 4.514, 13.609], [7.622, 1.337, 23.053], [4.122, 6.587, 23.051], [6.638, 8.331, 18.236], [7.75, 7.641, 11.867], [5.183, 7.693, 12.09], [1.083, 5.974, 14.489], [2.556, 4.459, 18.714], [0.589, 3.88, 20.568], [4.359, 5.543, 12.498], [0.48, 1.176, 20.95], [7.948, 8.891, 19.6], [2.752, 2.318, 14.516], [0.548, 1.598, 15.566], [7.404, 4.774, 15.683], [2.544, 7.433, 13.392], [4.86, 1.905, 18.319], [5.541, 6.253, 14.544], [2.497, 9.052, 16.792], [5.571, 6.723, 18.908], [2.611, 0.45, 18.272], [0.781, 9.188, 20.093], [6.401, 0.527, 15.087], [10.417, 0.275, 13.894]]}, "run_times": ["melt and quench of 2 cells with the learned potential PET-MAD, 64 runs (164 atoms): 2,941 to 5,178 s each on 4 vCPUs (AMD EPYC, Intel Xeon).", "r²SCAN relaxation in VASP, 128 runs (164 atoms): 1,108 to 4,688 s each on 16 vCPUs (AMD EPYC, Intel Xeon).", "HSE06 single point in VASP, 4 runs (164 atoms): 1,620 to 2,258 s each on 16 vCPUs (AMD EPYC, Intel Xeon)."]}